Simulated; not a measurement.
{"formula": "MgZnSe2", "space_group": "Pmn2_1", "property": "point defect", "of": {"defect": "F on Se's site", "site": ["Se", "2a", 0, 0.8679, 0.2374]}, "method": {"name": "HSE06 supercell at one k-point, with the atoms held where r²SCAN+rVV10 left them after a search in PBEsol, and corrected for its size", "program": "VASP 6.6.1, with our DFT code for the band gap and the permittivities, and pydefect 0.10.1 for the correction", "known_error": "Twenty donors' levels were 0.13 eV from measured ones on average, but the eight deeper than 0.1 eV were 0.3 off and the worst 1.2."}, "notes": ["Charges from +1 to −1 were calculated, in a supercell of 48 atoms whose images lie 10.0 Å apart. There, at one mean-value k-point, away from Γ, VASP relaxed twelve defect structures with PBEsol, and then, with r²SCAN+rVV10, the best at each charge that the defect held. A relaxation stops, often at its first step in the second functional, once it is predicted to gain under 4 meV more in the first or 8 meV in the second, and that gain is counted. One that runs out of steps may have up to 50 meV left. The size correction (after Kumagai and Oba) uses a static permittivity of 7.8 to 8.0 by axis. Of two sites it is on the one that is lowest at a charge of +1, by 0.51 eV in PBEsol. Its other charges were started only there, and on another site its levels may differ.", "Only the nearest neighbours are listed, so longer bonds may be left out.", "The remaining notes are on the crystal's structure and ground state.", "The gap in r²SCAN+rVV10 is typically 20 to 30% too narrow, by our tests."], "caution": "Some of these results are doubtful; see the notes after them.", "structure": {"cell": {"a": 4.08, "b": 8.203, "c": 5.783}, "sites": [["Mg", "2a", 0, 0.1315, 0], ["Zn", "2a", 0, 0.6188, 0.004], ["Se", "2a", 0, 0.3832, 0.264], ["Se", "2a", 0, 0.8679, 0.2374]], "relaxed_in": "r²SCAN+rVV10", "starting_structure": "a calculated one from the Alexandria database"}, "values": {"host_band_gap_eV": 2.98, "stable_charges": null, "transition_levels": [{"charges": "+1/-1", "above_valence_band_eV": null, "below_conduction_band_eV": null}]}, "ground_state": {"method": "r²SCAN+rVV10", "program": "our DFT code", "energy_above_hull_meV_per_atom": 25, "magnetic_order": "none"}, "notes_on_the_results": {"notes": ["VASP then ran HSE06 on four of the defect's structures and on the perfect cell, with the atoms held. Those are the states that were stable in r²SCAN or might become so, and the hybrid hasn't tested any other charge. The valence-band top is the perfect cell's highest level, moved by r²SCAN's step from its k-point to the true top, and the gap of 3.0 eV is HSE06's by our DFT code.", "As the Fermi level rises through the gap, the defect's charge seems to go from +1 to −1. (+1/−1) isn't settled: at a charge of 0, the study in r²SCAN, with self-interaction taken out, traps its electron, and the hybrid binds it less than that study does, and by under 0.6 eV if at all, on a structure from that study. Whatever that state's energy, the charges +1 and −1 cross 2.49 eV above the valence-band top and 0.49 eV below the conduction-band bottom, so the donor level is at least that deep. The charge of −1 may not be stable at all, since the state at a charge of 0 may lie lower.", "Counting from the valence-band top, the study from r²SCAN+rVV10's energies, in the same gap, has (+1/0) at 2.26 eV; (0/−1) at 2.46 eV. That study's energy at a charge of 0 isn't plain r²SCAN's, whose self-interaction tends to spread a carrier. The trapped electron's energy is taken from its orbital, as calculated in the same structure without that carrier. Not all of that study's levels are settled.", "At a charge of +1, it has 3 Mg at 2.10 to 2.15 Å, where Se had 1 Zn at 2.45 Å and 3 Mg at 2.55 Å (of which 1 Zn is now 3.75 Å away), and lies 0.6 Å off the site. At a charge of −1, it has 3 Mg at 1.95 to 2.09 Å, where Se had 1 Zn at 2.45 Å and 3 Mg at 2.55 Å (of which 1 Zn is now 3.10 Å away), and lies 1.2 Å off the site.", "With self-interaction taken out, the study in r²SCAN traps an electron 0.72 eV from the conduction-band bottom, at a charge of 0. Methods can differ by half an eV or more on such a carrier, even on one structure.", "These further numbers aren't settled. A state at a charge of 0 isn't counted, since a carrier is bound less than in r²SCAN with its self-interaction taken out. If it is counted, then by HSE06's own states, at +1, 0 and −1, the metastable (+1/0) lies 0.37 eV below the conduction-band bottom.", "HSE06 often makes so wide a gap too narrow, by a few tenths of an eV or, in the widest, by over 2 eV, so levels may lie further from one edge or both than is given, and one just inside the true gap may be missed.", "Another form of this crystal is 1 meV per atom lower, so this one may be unstable to a distortion that this supercell can't hold."]}, "run_times": {"this_property": ["Our DFT code, r²SCAN single point, 2 runs (8 atoms): 10 s (48 k-points) and 13 s (210 k-points) on 4 vCPUs.", "Our DFT code, r²SCAN single point with band energies, 3 runs (8 atoms): from 6 s (48 k-points, bands at 4 k-points) to 13 s (48 k-points, bands at 87 k-points) on 4 vCPUs (AMD EPYC), summing to 26 s.", "Our DFT code, HSE06 single point (8 atoms, 64 k-points): 44 s on 16 vCPUs (Intel Xeon).", "Our DFT code, r²SCAN DFPT Γ-point phonons, permittivity and Born charges with their ground state (8 atoms, 80 k-points, 350-point k-mesh for the density and further k-points of its own for the field's response): 2.2 min on 4 vCPUs (AMD EPYC 9R45).", "pydefect, finite-size charge corrections, 16 runs: 2 to 3 s each on 4 vCPUs (AMD EPYC), summing to 35 s.", "Its runs, timed or not, include those on the perfect crystal, and the semilocal search for the defect's structures."]}}